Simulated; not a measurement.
{"formula": "BP", "space_group": "F-43m", "property": "effective masses", "method": {"name": "r²SCAN without spin–orbit coupling or phonons, as the bare bands' conductivity masses, averaged over each edge's carriers at 300 K", "program": "The DFT code and BoltzTraP2 26.3.1", "known_error": "In our tests against HSE06 with spin–orbit coupling, r²SCAN's mean masses were 8% off for the electrons of 12 semiconductors and 13% off for the holes of nine, which were mostly too light."}, "notes": ["The distance to the next band is the least at one k-point, among the states within 0.1 eV of the edge.", "Coordinates of k are in the reciprocal axes of the conventional cell.", "The remaining notes are on the crystal's structure and ground state.", "The gap in r²SCAN is typically 20 to 30% too narrow, by our tests."], "values": {"electron_mass_mₑ": 0.32, "electron_density_of_states_mass_mₑ": 1.4, "effective_density_of_conduction_states_at_300_K_per_cm3": 4e+19, "conduction_bottom_at": "near k = (0.83, 0, 0)", "distance_to_the_next_conduction_band_eV": 0.39, "hole_mass_mₑ": 0.35, "hole_density_of_states_mass_mₑ": 1.2, "effective_density_of_valence_states_at_300_K_per_cm3": 3.3e+19, "valence_top_at": "Γ", "distance_to_the_next_valence_band_eV": 0.0}, "measured": ["Measured: electron mass 0.67 m_e (zincblende, 300 K)."], "structure": {"cell": {"a": 4.537}, "sites": [["B", "4a", 0, 0, 0], ["P", "4c", 0.25, 0.25, 0.25]], "relaxed_in": "r²SCAN", "starting_structure": "a measured one from the Crystallography Open Database"}, "ground_state": {"method": "r²SCAN", "program": "dft", "energy_above_hull_meV_per_atom": 0, "magnetic_order": "none"}, "notes_on_the_results": {"notes": ["Three bands meet at the valence top."]}, "run_times": {"this_property": ["r²SCAN single point with band energies, 7 runs (2 atoms, 7×7×7 k-mesh): from 1 s (bands at 1 k-point) to 3 s (bands at 320 k-points) on 4 vCPUs, summing to 15 s.", "BoltzTraP2, band interpolation and Boltzmann transport (2 atoms, 5 bands, 686 irreducible k-points): 2.4 min on 4 vCPUs (AMD EPYC).", "Together these used 11 vCPU-minutes."]}}